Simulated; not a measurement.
{"formula": "Eu2SiS4", "space_group": "P2_1/m", "property": "band gap", "method": {"name": "HSE06, without phonons or spin–orbit coupling", "program": "our DFT code", "known_error": "In our tests on three rock-salt chalcogenides of divalent europium, HSE06's gap was 1 to 1.5 eV narrower than the measured one, and we have no test on its other compounds."}, "notes": ["The least direct gap is taken within one spin.", "With divalent europium this gap depends on the code: VASP's is usually about 0.3 eV narrower than our DFT code's.", "HSE06 with spin–orbit coupling isn't set up here for magnets.", "Coordinates of k are in the reciprocal axes of the conventional cell.", "The remaining notes are on the crystal's structure and ground state.", "r²SCAN can make the volume of a compound of divalent Eu 5% too small.", "r²SCAN puts europium's filled 4f states too high, so the real gap may be much wider than r²SCAN's.", "r²SCAN can choose the wrong magnetic order, or give one to a crystal that really has none."], "structure": {"cell": {"a": 6.547, "b": 6.584, "c": 8.09, "beta": 108.09}, "sites": [["Eu", "2e", 0.2175, 0.25, 0.0503], ["Eu", "2e", 0.2713, 0.25, 0.5693], ["Si", "2e", 0.7762, 0.25, 0.2012], ["S", "2e", 0.5821, 0.25, 0.3685], ["S", "2e", 0.6067, 0.25, 0.9317], ["S", "4f", 0.009, -0.0003, 0.7391]], "relaxed_in": "r²SCAN", "starting_structure": "a measured one from the Crystallography Open Database"}, "values": {"band_gap_eV": 2.0, "gap_type": "indirect", "valence_top_at": "Γ", "conduction_bottom_at": "zone-boundary point k = (0.5, 0, 0)", "least_direct_gap_eV": 2.04, "least_direct_gap_at": "zone-boundary point k = (0.5, 0, 0)", "band_gap_with_spin_orbit_eV": null}, "ground_state": {"method": "r²SCAN", "program": "our DFT code", "energy_above_hull_meV_per_atom": 0, "band_gap_eV": 0.28, "magnetic_order": "ferromagnetic"}, "notes_on_the_results": {"notes": ["Both edges belong to the majority spin."]}, "run_times": {"this_property": ["Our DFT code, HSE06 single point with band energies (14 atoms, 24 k-points, bands at 4 k-points, spin-polarised): 28 s on 16 vCPUs (AMD EPYC)."]}}